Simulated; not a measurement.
{"formula": "LaPd2PtSi", "space_group": "P4mm", "property": "optical response and colour of a metal", "method": {"name": "r²SCAN", "program": "dft", "known_error": "In our tests on 21 metals, its reflectance near 633 nm missed the measured one by 4 percentage points in the median, but by 19 to 28 in copper, TiN and AuAl₂, and in an earlier test by 38 in VN."}, "notes": ["The spectrum is that of independent particles, without local fields or spin–orbit coupling. The free electrons' damping isn't calculated, but taken as 0.1 eV. The transitions between bands are smeared by 0.1 eV, and their lifetimes, which would smooth peaks and dips, are left out.", "A reflectance is a flat surface's at normal incidence, and the colour is that of its mirror reflection in daylight. They and ε are means over polarisations. The film is free-standing and has that mean ε, and the sunlight is AM1.5G. The sphere is far smaller than the wavelength, and a value for a range is a mean over photon energy.", "r²SCAN misplaces the f levels of La, so the transitions from or to them are unreliable.", "The lowest plasmon is taken as the first energy at which ε₁ rises through zero with an ε₂ under 2, or under 5 if that zero is sharp. The strongest peak of energy loss can lie far higher. Over 8 eV ε₁ often grazes zero, so the plasmon can be many eV wide, and another zero could have counted. Its energy hasn't been tested against measurement."], "values": {"unscreened_plasma_energy_of_free_electrons_eV": 4.42, "least_unscreened_plasma_energy_over_polarisations_eV": 3.79, "polarisation_of_plasmon_and_onset": "along c", "lowest_plasmon_eV": 12.56, "interband_onset_eV": null, "reflectance_percent": {"450 nm": 46, "550 nm": 45, "633 nm": 53, "650 nm": 55}, "permittivity_at_633_nm": {"ε1": -2.9, "ε2": 14}, "interband_ε2": {"0.5 eV": 65, "0.75 eV": 36, "1 eV": 26, "1.25 eV": 26, "1.5 eV": 22, "2 eV": 13, "3 eV": 13, "5 eV": 6.2}, "plasmonic_quality_−ε1/ε2_at_633_nm": 0.21, "colour_CIELAB": {"L*": 74, "a*": 3, "b*": 0, "C*": 3}, "sunlight_absorbed_by_an_opaque_piece_percent": 42, "daylight_through_a_10_nm_film_percent": 32, "width_of_hyperbolic_range_eV": 0.0, "absorption_of_a_small_sphere_in_water_um2_per_um3": {"400 to 700 nm": 18, "700 to 1350 nm": 5.6}, "mean_interband_ε2_from_800_to_2500_nm": 32}, "structure": {"cell": {"a": 4.18, "c": 5.397}, "sites": [["La", "1a", 0, 0, 0], ["Pd", "2c", 0.5, 0, 0.4922], ["Pt", "1b", 0.5, 0.5, 0.1414], ["Si", "1b", 0.5, 0.5, 0.7086]], "relaxed_in": "r²SCAN", "starting_structure": "a calculated one, made by putting other elements into a structure from the Materials Project or the Crystallography Open Database and relaxing it with the learned potential PET-OMat"}, "ground_state": {"method": "r²SCAN", "program": "dft", "energy_above_hull_meV_per_atom": 0, "magnetic_order": "none"}, "notes_on_the_results": {"notes": ["The free electrons' plasma energy is 4.42 eV (3.8 across c and 5.5 along c). The plasmon is given for light polarised along c, where the crystal conducts best. That polarisation's ε₁ first rises through zero at 2.13 eV, but with an ε₂ of 8.5 that is too damped to count as a plasmon. The lowest zero that is sharp, or has little loss, is the plasmon at 12.56 eV.", "For light polarised along c, the ε₂ of the transitions between bands is already over 1 at 0.3 eV, the lowest energy that is looked at, so no onset is given. A clear window, in which it stays under 1 just above the plasmon, is looked for only where the plasmon lies under 5 eV.", "At 633 nm, depending on the polarisation, it reflects 55% across c and 49% along c, a contrast of 6 points.", "The absorption of a small sphere of it in water has no strong, clear peak between 0.5 and 5 eV, but rises to 71 μm² per μm³ by 5 eV. The sphere's plasmon needs ε₁ near −3.5 and a small ε₂.", "From 2.36 eV to 3.42 eV, ε₁ is negative for one polarisation and positive for another, and that is the widest of several such stretches. But to count as hyperbolic it has to be larger in size than ε₂ in both, and no such range is 0.05 eV wide. Within that stretch it comes nearest at 3.04 eV, where ε is −1.5 + 13i across c and 2.5 + 14i along c."]}, "run_times": {"this_property": ["r²SCAN single point with independent-particle optics (5 atoms, 640 k-points, 320-point k-mesh for the optics, 91 bands, k·p interpolation between the k-points): 46 s on 4 vCPUs (AMD EPYC)."]}}